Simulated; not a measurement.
{"formula": "Sr2Rh5Bi4", "space_group": "Fmmm", "property": "Bader charges", "method": {"name": "r²SCAN, with Bader's analysis of the density", "program": "our DFT code", "known_error": "In our tests on over 100 crystals, our DFT code's and VASP's mean charges of an element differed by 0.01 e in the median, and by about 0.3 e at most, in perchlorates, where our DFT code's match a calculation with all the electrons."}, "notes": ["Sites are numbered by element in the order of the structure's list, and are given only where an element's atoms differ by 0.05 e or more.", "A Bader charge is not an oxidation state: in a salt it's usually smaller, and in an alloy it also counts how the atoms share the space.", "Our own script averages the atoms' charges, and gives any maximum of the density on a bond between two like atoms of a non-metal or metalloid to those atoms.", "Electrons between the atoms, as in an electride, count as an atom's unless the density has a maximum there.", "The values leave out spin–orbit coupling."], "structure": {"cell": {"a": 6, "b": 10.753, "c": 16.252}, "sites": [["Sr", "8i", 0, 0, 0.3769], ["Rh", "4a", 0, 0, 0], ["Rh", "8e", 0.25, 0.25, 0], ["Rh", "8f", 0.25, 0.25, 0.25], ["Bi", "16m", 0, 0.1618, 0.1272]], "relaxed_in": "r²SCAN", "starting_structure": "a calculated one from the Alexandria database"}, "values": {"mean_charges_e": {"Sr": 1.44, "Rh": -0.64, "Bi": 0.08}, "charges_of_unlike_sites_e": {"Rh1": -0.61, "Rh2": -0.62, "Rh3": -0.67}, "mean_basin_volumes_Å3": {"Sr": 20.7, "Rh": 23.4, "Bi": 26.0}}, "ground_state": {"method": "r²SCAN", "program": "our DFT code", "energy_above_hull_meV_per_atom": 112, "magnetic_order": "none"}, "run_times": {"this_property": ["Our DFT code, r²SCAN single point with Bader charges (11 atoms, 324 k-points): 75 s on 4 vCPUs (Intel Xeon)."]}}